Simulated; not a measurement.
{"formula": "CuAgAuZn", "space_group": "I-4m2", "property": "Bader charges", "method": {"name": "r²SCAN, with Bader's analysis of the density", "program": "our DFT code", "known_error": "In our tests on over 100 crystals, our DFT code's and VASP's mean charges of an element differed by 0.01 e in the median, and by about 0.3 e at most, in perchlorates, where our DFT code's match a calculation with all the electrons."}, "notes": ["A Bader charge is not an oxidation state: in a salt it's usually smaller, and in an alloy it also counts how the atoms share the space.", "Our own script averages the atoms' charges, and gives any maximum of the density on a bond between two like atoms of a non-metal or metalloid to those atoms.", "Electrons between the atoms, as in an electride, count as an atom's unless the density has a maximum there.", "The values leave out spin–orbit coupling."], "values": {"mean_charges_e": {"Cu": 0.21, "Ag": -0.05, "Au": -0.66, "Zn": 0.51}, "mean_basin_volumes_Å3": {"Cu": 12.0, "Ag": 16.2, "Au": 19.9, "Zn": 11.8}}, "structure": {"cell": {"a": 4.135, "c": 6.998}, "sites": [["Cu", "2a", 0, 0, 0], ["Ag", "2c", 0, 0.5, 0.25], ["Au", "2d", 0, 0.5, 0.75], ["Zn", "2b", 0, 0, 0.5]], "relaxed_in": "r²SCAN", "starting_structure": "a calculated one from the Alexandria database"}, "ground_state": {"method": "r²SCAN", "program": "our DFT code", "energy_above_hull_meV_per_atom": 39, "magnetic_order": "none"}, "run_times": {"this_property": ["Our DFT code, r²SCAN single point with Bader charges (4 atoms, 3,456 k-points): 31 s on 4 vCPUs (AMD EPYC)."]}}